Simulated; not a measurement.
{"formula": "YFeO3", "space_group": "Pnma", "property": "the optical frequencies, with the atoms that move in each", "method": {"name": "lattice dynamics at Γ, starting from the crystal as relaxed in revPBE", "program": "our DFT code", "run_in": "revPBE", "as_run": ["Our DFT code calculated the vibrations at Γ by perturbation theory in revPBE, for the relaxed crystal, in its magnetic order."], "in_general": "The harmonic frequencies at the zone centre of the primitive cell are calculated in the ground state's own method and magnetic order, for a metal or an insulator. They leave out the longitudinal shift, anharmonicity and the rest of the zone, so they can't show that a crystal is stable. Against 15 or more crystals' measurements, r²SCAN's and HSE06's highest frequency was typically 2 or 3% off, more if soft. Our DFT code gives the force constants, or VASP the forces on displaced atoms, from which our own scripts take them. The scripts impose the crystal's symmetry and the acoustic sum rule, and find the modes."}, "notes": ["Our DFT code calculated the vibrations at Γ by perturbation theory in revPBE, for the relaxed crystal, in its magnetic order."], "values": {"lowest_optical_vibration_at_Γ_in_cm⁻¹": 77, "highest_vibration_at_Γ_without_the_longitudinal_shift_in_cm⁻¹": 536}, "structure": {"cell": {"a": 5.678, "b": 7.721, "c": 5.324}, "sites": [["Y", "4c", 0.0715, 0.25, 0.4794], ["Fe", "4a", 0, 0, 0], ["O", "4c", 0.4575, 0.25, 0.6159], ["O", "8d", 0.1939, 0.5596, 0.6941]], "relaxed_in": "revPBE", "starting_structure": "a measured one from the Crystallography Open Database"}, "notes_on_the_results": {"notes": ["Optical vibrations at Γ in cm⁻¹, each with the element that has the largest share of its kinetic energy: 77 (60% Y), 99 (63% Y), 106 (56% Y), 132 (95% Y), 132 (73% O), 135 (84% Fe), 136 (95% Y), 139 (88% Y), 141 (69% Fe), 155 (68% Y), 160 (77% Y), 163 (82% Fe), 167 (72% Fe), 176 (44% Y), 187 (48% Fe), 188 (53% O), 194 (85% Fe), 197 (95% Y), 206 (51% O), 247 (79% O), 247 (73% Fe), 253 (77% O), 256 (61% Fe), 271 (68% Fe), 271 (86% Fe), 285 (62% O), 289 (82% O), 293 (89% O), 296 (95% O), 301 (99% O), 313 (98% O), 315 (98% O), 317 (81% O), 318 (41% O), 322 (100% O), 326 (58% Fe), 327 (96% O), 328 (99% O), 343 (97% O), 370 (82% O), 388 (85% O), 400 (97% O), 407 (98% O), 433 (100% O), 434 (98% O), 458 (99% O), 460 (100% O), 462 (99% O), 464 (98% O), 473 (97% O), 477 (99% O), 495 (87% O), 502 (94% O), 502 (97% O), 506 (100% O), 522 (100% O), 536 (100% O). In a polar crystal these are the transverse frequencies.", "Each element's frequency in cm⁻¹, if one of its atoms moved in every primitive cell, all in step, with the other atoms held, as a root mean square over sites and directions: Y 178, Fe 222 and O 377. The root mean square of all the frequencies at Γ, with the three acoustic ones as zero, is 318 cm⁻¹."]}, "run_times": {"this_calculation": ["Our DFT code, revPBE DFPT Γ-point phonons with their ground state (20 atoms, 180 k-points, spin-polarised): 25 min on 16 vCPUs (Intel Xeon)."]}}